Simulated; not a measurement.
{"formula": "Hg2GeSiP4", "space_group": "I-4", "property": "pair of antisites", "of": {"defect": "Ge and Si on each other's sites", "charge": 0}, "method": {"name": "r²SCAN supercell, relaxed in a fixed cell", "program": "dft", "known_error": "It wasn't checked against measurement; in our tests larger cells changed it by up to 0.52 eV, and may change it by more where the two atoms aren't neighbours or leave their sites."}, "notes": ["Two nearby atoms of unlike elements, from among Ge, Hg and Si, were exchanged in a supercell of 64 atoms that repeats every 11.4 Å, and all atoms were relaxed in the fixed cell.", "Only the neutral defect was calculated, though in a crystal with a gap a charged one may cost less.", "An element's sites are numbered in the order in which the structure lists them.", "The values leave out spin–orbit coupling."], "caution": "The crystal's structure or ground state is in some doubt; see the notes after the results.", "structure": {"cell": {"a": 5.691, "c": 10.748}, "sites": [["Hg", "2a", 0, 0, 0], ["Hg", "2c", 0, 0.5, 0.25], ["Ge", "2b", 0, 0, 0.5], ["Si", "2d", 0, 0.5, 0.75], ["P", "8g", 0.2124, 0.2562, 0.628]], "relaxed_in": "r²SCAN", "starting_structure": "a calculated one from the Open Quantum Materials Database"}, "values": {"energy_to_exchange_two_nearby_atoms_eV": 0.03}, "ground_state": {"method": "r²SCAN", "program": "dft", "energy_above_hull_meV_per_atom": 4, "magnetic_order": "none"}, "notes_on_the_results": {"notes": ["The cheapest pair is Ge–Si (3.91 Å), whose exchange takes 0.03 eV.", "The mean distance to the atoms that were nearest to each site goes from 2.34 to 2.27 Å with Si on Ge's site (4 P) and from 2.26 to 2.33 Å with Ge on Si's site (4 P).", "The crystal's gap in r²SCAN is 0.99 eV, and the swap leaves no level deep in it, and no free electrons or holes.", "A learned potential (PET-OMat) gave DFT its first guess, and found no other low minimum by pushing the atoms around this pair, leaving aside any in which it goes back. Further pairs were relaxed only with that potential, which puts Ge–Hg1 (4.02 Å), Ge–Hg2 (3.91 Å), Hg1–Si (3.91 Å) and Hg2–Si (4.02 Å) higher, though it can misrank them.", "The remaining notes are on the crystal's structure and ground state.", "Without spin–orbit coupling, a narrow gap in r²SCAN of a compound of Sb, Te, Hg or Tl can be too wide as well as too narrow."]}, "run_times": {"this_property": ["The learned potential PET-OMat, relaxations of a supercell with an antisite pair (64 atoms, 5 defect positions): 23 s on 16 vCPUs (AMD EPYC).", "r²SCAN relaxation in a fixed cell, 2 runs (64 atoms, 2×2×2 k-mesh, 4 steps): 64 to 92 s each on 16 vCPUs (Intel Xeon).", "r²SCAN single point, 3 runs (64 atoms): from 58 s (32 k-points) to 85 s (2×2×2 k-mesh, spin-polarised) on 16 vCPUs, summing to 3.7 min.", "r²SCAN single point (8 atoms, 4×4×4 k-mesh): 10 s on 4 vCPUs (Intel Xeon).", "Together these used 1.8 vCPU-hours.", "Its runs, timed or not, include those on the perfect crystal."]}}